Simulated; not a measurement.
{"formula": "BeZnSi2P4", "space_group": "I-4", "property": "point defect", "of": {"defect": "Al on Zn's site"}, "method": {"name": "HSE06 supercell at one k-point, with the atoms held where r²SCAN left them after a search in PBEsol, and corrected for its size", "program": "VASP 6.6.1, with our DFT code for the band gap and the permittivities, and pydefect 0.10.1 for the correction", "known_error": "Twenty donors' levels were 0.13 eV from measured ones on average, but the eight deeper than 0.1 eV were 0.3 off and the worst 1.2."}, "notes": ["Charges from +1 to −1 were calculated, in a supercell of 48 atoms whose images lie 9.8 Å apart. There, at one mean-value k-point, away from Γ, VASP relaxed nine defect structures with PBEsol, and then, with r²SCAN, the best at each charge that the defect held. A relaxation stops, often at its first step in the second functional, once it is predicted to gain under 4 meV more in the first or 8 meV in the second, and that gain is counted. One that runs out of steps may have up to 50 meV left. The size correction (after Kumagai and Oba) uses a static permittivity of 10.5 to 10.8 by axis.", "Only the nearest neighbours are listed, so longer bonds may be left out.", "A shallow level's depth isn't the hybrid's own, since the model takes its mass and permittivity from the study in r²SCAN.", "The remaining notes are on the crystal's structure and ground state.", "The gap in r²SCAN is typically 20 to 30% too narrow, by our tests."], "caution": "Some of these results are doubtful; see the notes after them.", "values": {"host_band_gap_eV": 1.97, "stable_charges": [1, 0], "transition_levels": [{"charges": "+1/0", "above_valence_band_eV": 1.92, "below_conduction_band_eV": 0.05, "kind": "shallow donor"}]}, "structure": {"cell": {"a": 5.242, "c": 10.356}, "sites": [["Be", "2a", 0, 0, 0], ["Zn", "2c", 0, 0.5, 0.25], ["Si", "2b", 0, 0, 0.5], ["Si", "2d", 0, 0.5, 0.75], ["P", "8g", 0.2372, 0.2519, 0.8803]], "relaxed_in": "r²SCAN", "starting_structure": "a calculated one from the Open Quantum Materials Database"}, "ground_state": {"method": "r²SCAN", "program": "our DFT code", "energy_above_hull_meV_per_atom": 10, "magnetic_order": "none"}, "notes_on_the_results": {"notes": ["VASP then ran HSE06 on two of the defect's structures and on the perfect cell, with the atoms held. Those are the states that were stable in r²SCAN or might become so, and the hybrid hasn't tested any other charge. The valence-band top is the perfect cell's highest level, moved by r²SCAN's step from its k-point to the true top, and the gap of 2.0 eV is HSE06's by our DFT code.", "As the Fermi level rises through the gap, the defect's charge goes from +1 to 0. (+1/0) is shallow: no deeper state of its electron was found, and a hydrogen-like model with a calculated band mass of 0.42 free-electron masses binds it by roughly 0.051 eV. No negative state was found to be stable in the gap.", "Counting from the valence-band top, the study from r²SCAN's energies, in the same gap, has (+1/0) shallow, about 0.051 eV from the conduction-band bottom by a hydrogen-like model.", "At a charge of +1, it has 4 P at 2.35 Å, where Zn had 4 P at 2.34 Å.", "In HSE06 some of the charge is in a band at a charge of 0, so that state is left out.", "At a charge of −1 the extra electrons spread widely from each of the search's usual starting structures that settled in PBEsol, whose conduction band lies too low. So three distorted starting structures were relaxed again at a k-point where that band lies 0.10 eV higher. None gave a settled structure with those electrons localised in the gap. A DX centre isn't ruled out.", "These further numbers aren't settled. A state at a charge of 0 isn't counted, since some of the charge is in a band. If it is counted, then by HSE06's own states, at +1 and 0, (+1/0) lies 0.10 eV inside the conduction band. The energy of so spread an electron depends on the cell. At its one k-point, the perfect crystal's lowest empty level lies 0.59 eV above the conduction-band bottom, and the electron gains up to 0.15 eV by exchange with itself."]}, "run_times": {"this_property": ["Our DFT code, r²SCAN single point (8 atoms, 75 k-points): 6 s on 4 vCPUs (AMD EPYC).", "Our DFT code, HSE06 single point with band energies (8 atoms, 75 k-points, bands at 4 k-points): 61 s on 16 vCPUs (AMD EPYC).", "Our DFT code, r²SCAN single point with band energies (8 atoms, 128 k-points, bands at 4 k-points): 9 s on 4 vCPUs (AMD EPYC).", "Our DFT code, r²SCAN DFPT Γ-point phonons, permittivity and Born charges with their ground state (8 atoms, 5×5×5 k-mesh, further k-points of its own for the field's response): 15 s on 16 vCPUs (AMD EPYC).", "pydefect, finite-size charge corrections, 9 runs: 2 to 3 s each on 4 vCPUs (AMD EPYC), summing to 22 s.", "Its runs, timed or not, include those on the perfect crystal, and the semilocal search for the defect's structures."]}}